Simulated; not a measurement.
{"formula": "CuP2Se", "space_group": "Pbca", "property": "relaxed structure and formation energy", "method": {"name": "r²SCAN+rVV10", "program": "dft", "known_error": "On layered crystals in our tests, it missed measured formation enthalpies by 0.08 eV per atom and volumes by 1.9% on average. Its competing phases and elements may have used one too. Put on one zero, their energies agreed within 0.13 meV per atom in nine of ten, but about one magnetic run in fifty ended in another state."}, "notes": ["A learned potential took the relaxation's first steps, and DFT finished it. No distortion of lower symmetry was looked for, except any that an order of spins or orbitals brings, so the crystal may be unstable against one.", "The hull is built from a list of measured and predicted phases of these elements, in the same method. Most of those were relaxed by a learned potential and then loosely by DFT, which in a few left the potential's cell as it was.", "In our tests the cohesive energies of 22 transition metals missed by 0.4 eV per atom on average, and a compound carries its elements' errors in proportion.", "A label such as P1 counts that element's sites, in the structure's order.", "Our list of phases has no other structure of this formula, so none was compared.", "r²SCAN+rVV10 puts Cu's and Ag's filled d levels too high, so such a compound's gap is typically 0.6 to 1.1 eV too narrow, and can close."], "values": {"formation_energy_eV_per_atom": -0.172, "energy_above_hull_meV_per_atom": 0, "cohesive_energy_eV_per_atom": 3.65, "band_gap_eV": 0.86, "gap_is_direct": false, "least_direct_gap_eV": 0.94, "density_g_per_cm3": 4.49, "volume_Å3_per_atom": 18.89, "magnetic_order": "none", "dimensions_of_bonding": 2, "is_polar": false, "nearest_neighbours_Å": {"P–P": 2.21, "Cu–P": 2.25, "P–Se": 2.29}, "neighbours": {"Cu": "2 P at 2.25 and 2.26 Å and 2 Se at 2.40 and 2.45 Å [CuP₂Se₂, with angles of 97 to 125°]", "P1": "2 P at 2.21 and 2.26 Å, 1 Cu at 2.26 Å and 1 Se at 2.29 Å", "P2": "3 P (2 at 2.21 and 1 at 2.26 Å) and 1 Cu at 2.25 Å", "Se": "1 P at 2.29 Å and 2 Cu at 2.40 and 2.45 Å"}, "shortest_distances_of_other_pairs_Å": {"Cu–Cu": 3.39}, "lowest_mixture_of_other_formulas": [{"formula": "Cu2P7", "space_group": "C2/m", "share_of_atoms": 0.5, "formation_energy_eV_per_atom": -0.149, "structure_is_from": "the Materials Project"}, {"formula": "Cu3PSe4", "space_group": "Pmn2_1", "share_of_atoms": 0.37, "formation_energy_eV_per_atom": -0.195, "structure_is_from": "the Materials Project"}, {"formula": "PSe", "space_group": "P2_1/c", "share_of_atoms": 0.13, "formation_energy_eV_per_atom": -0.082, "structure_is_from": "the Materials Project"}], "energy_above_that_mixture_meV_per_atom": -15}, "structure": {"cell": {"a": 5.596, "b": 6.492, "c": 16.638}, "sites": [["Cu", "8c", 0.1613, 0.0742, 0.1205], ["P", "8c", 0.1975, 0.7161, 0.4072], ["P", "8c", 0.1959, 0.52, 0.996], ["Se", "8c", 0.0095, 0.7447, 0.6807]], "relaxed_in": "r²SCAN+rVV10", "before_relaxation": {"source": "a calculated one from the Materials Cloud three-dimensional crystals database, as copied in the data set Massive Atomic Diversity", "space_group": "Pbca", "cell": {"a": 5.563, "b": 6.447, "c": 16.579}, "sites": [["Cu", "8c", 0.1623, 0.0725, 0.1221], ["P", "8c", 0.1956, 0.7162, 0.4072], ["P", "8c", 0.1974, 0.52, 0.997], ["Se", "8c", 0.0106, 0.7448, 0.6819]]}}, "notes_on_the_results": {"notes": ["The strongest bonds, judged by their lengths, form layers, and the shortest contact between those is Se–Se at 3.63 Å.", "The formation energy is relative to fcc Cu, black P (measured enthalpies start from red P or else from white P, which lies higher) and trigonal Se.", "The relaxed crystal is itself among the listed phases, one from OQMD.", "No moments survive from a start with parallel spins.", "The band gap is indirect, from a point near k = (0.4, 0, 0) to a point near k = (0.28, 0, 0). At their nearest, the two edges' k-points lie 0.14 Å⁻¹ apart. The least direct gap lies at a point near k = (0.3, 0, 0.01). Here k is in the reciprocal axes of the conventional cell."]}, "run_times": {"relaxation_and_ground_state": ["The learned potential PET-MAD, first guess at the structure, which DFT may not use (32 atoms): 13 s on 4 vCPUs (Intel Xeon).", "r²SCAN+rVV10 single point, 2 runs (32 atoms): 18 s (18 k-points, spin-polarised) and 25 s (96 k-points) on 16 vCPUs (AMD EPYC).", "r²SCAN+rVV10 relaxation, 2 runs (32 atoms): 19 s (72 k-points, 2 steps) and 25 s (32 k-points, 8 steps) on 16 vCPUs (AMD EPYC).", "r²SCAN+rVV10 single point with band energies, 3 runs (32 atoms, 40 k-points): from 21 s (bands at 23 k-points) to 36 s (bands at 79 k-points) on 16 vCPUs (AMD EPYC), summing to 79 s.", "Together these used 45 vCPU-minutes."]}}